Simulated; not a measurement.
{"formula": "Sr3Ir3Ga8", "space_group": "Immm", "property": "electric field gradients and quadrupole couplings", "method": {"name": "r²SCAN", "program": "dft", "known_error": "These runs use's own PAW data, which differ from the ground state's."}, "notes": ["The gradients are for atoms at rest. Vzz is the tensor's principal value of largest size. A coupling is the size of eQVzz/h, for the isotope's tabulated quadrupole moment Q (Stone, IAEA, INDC(NDS)-0833, 2021). A site's number counts its element's sites in the structure's order.", "Spin–orbit coupling is left out, which can move the gradients at and beside Ir. In our tests it moved some heavy elements' by next to nothing, and Bi's in Bi₂Se₃ by over half."], "caution": "Some of these results are doubtful; see the notes after them.", "structure": {"cell": {"a": 4.308, "b": 10.095, "c": 12.723}, "sites": [["Sr", "2a", 0, 0, 0], ["Sr", "4i", 0, 0, 0.3184], ["Ir", "2d", 0.5, 0, 0.5], ["Ir", "4h", 0, 0.2216, 0.5], ["Ga", "8l", 0, 0.2919, 0.1153], ["Ga", "8l", 0, 0.3507, 0.3307]], "relaxed_in": "r²SCAN", "starting_structure": "a calculated one from the Alexandria database"}, "values": {"sites": {"Sr1": {"Vzz_1e21_V_per_m2": -4.5, "asymmetry": 0.5, "isotope": "87Sr", "quadrupole_coupling_size_MHz": 33.2, "highest_NQR_line_MHz": 5.41}, "Sr2": {"Vzz_1e21_V_per_m2": 3.25, "asymmetry": 0.19, "isotope": "87Sr", "quadrupole_coupling_size_MHz": 23.9, "highest_NQR_line_MHz": 3.98}, "Ir1": {"Vzz_1e21_V_per_m2": 8.4, "asymmetry": 0.25, "Vzz_axis": "along a", "isotope": "191Ir", "quadrupole_coupling_size_MHz": 166, "highest_NQR_line_MHz": 83.7}, "Ir2": {"Vzz_1e21_V_per_m2": 10.0, "asymmetry": 0.94, "Vzz_axis": "along b", "isotope": "191Ir", "quadrupole_coupling_size_MHz": 198, "highest_NQR_line_MHz": 112}, "Ga1": {"Vzz_1e21_V_per_m2": 4.12, "asymmetry": 0.93, "isotope": "69Ga", "quadrupole_coupling_size_MHz": 17.0, "highest_NQR_line_MHz": 9.67}, "Ga2": {"Vzz_1e21_V_per_m2": -10.5, "asymmetry": 0.14, "isotope": "69Ga", "quadrupole_coupling_size_MHz": 43.6, "highest_NQR_line_MHz": 21.9}}}, "ground_state": {"method": "r²SCAN", "program": "dft", "energy_above_hull_meV_per_atom": 118, "magnetic_order": "none"}, "notes_on_the_results": {"notes": ["At Ir1, a coarser mesh of k-points changes the gradient by 6%.", "By Löwdin's projections in the DFT code, Ir1's d orbitals hold 8.09 electrons, and dxy + dx²−y² − (dxz + dyz)/2 − dz² is −0.07, with z along the axis of Vzz; Ir2's d orbitals hold 8.10 electrons, and dxy + dx²−y² − (dxz + dyz)/2 − dz² is −0.12, with z along the axis of Vzz. These counts move charge from anions to cations, so they compare only between sites with like neighbours, and to about 0.03 electron. A positive imbalance makes Vzz more positive, but uneven p orbitals, which aren't counted, often outweigh it.", "The gradient at Ir1 and Ir2 is less sure than the known error says.", "At Sr1, Sr2, Ga1 and Ga2, a coarser mesh of k-points may change the gradient by up to a quarter, or by 0.04 × 10²¹ V/m² where it is small.", "Where the asymmetry is near 1, Vzz's sign and axis say little."]}, "run_times": {"this_property": ["r²SCAN single point with electric field gradients (14 atoms, 675 k-points): 2.2 min on 4 vCPUs (Intel Xeon).", "r²SCAN single point with electric field gradients on a coarser k-mesh as a check (14 atoms, 324 k-points): 37 s on 4 vCPUs (Intel Xeon).", "r²SCAN single point (14 atoms, 324 k-points): 41 s on 16 vCPUs (Intel Xeon).", "Together these used 22 vCPU-minutes."]}}